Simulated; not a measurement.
{"formula": "NH4NaSO4·2H2O", "space_group": "P2_12_12_1", "property": "orbital make-up of the electronic states", "method": {"name": "r²SCAN+rVV10, with Löwdin's projections of the states", "program": "our DFT code", "known_error": "In our tests on 61 crystals, our DFT code and VASP agreed within 0.05 eV on a centre and 1 point on a share nine times in ten, but another choice of orbitals often changes a share by 10 to 60% of itself, and typically moves a centre by 0.1 eV, or by 0.3 for an early metal's d and 0.7 for a metal's p."}, "notes": ["Our DFT code projects the states on free atoms' orbitals, made orthogonal by Löwdin's method, and our own script averages over energy, so counts and shares are approximate.", "A shell's centre is the mean energy of the middle 80% of its filled states, over all its element's atoms, and its marks are the means around their 10% and 90% points. Its count includes its share of the bonds, so a formally empty shell has one too.", "What a shell has below the lowest energy that is counted, as in the 2s bands of N, O and F, is left out, so its count can be short.", "Energies are from the valence-band top, and states are counted down to −12 eV. A shell may have gaps between its marks, so its centre is a mean and needn't be a level. Weight in a distant band can pull a mark far out, and the centre too.", "The shares of the highest filled and the lowest empty state are means over any states that are degenerate with them. Those within 0.3 eV can differ, since a flatter band nearby can outweigh that state.", "The remaining notes are on the crystal's structure and ground state.", "The gap in r²SCAN+rVV10 is typically 20 to 30% too narrow, by our tests."], "caution": "Some of these results are doubtful; see the notes after them.", "values": {"filled_shells": {"N 2p": {"electrons_per_atom": 4.2, "centre_eV": -6.65, "lower_mark_eV": -7.3, "upper_mark_eV": -4.1}, "H 1s": {"electrons_per_atom": 0.4, "centre_eV": -6.75, "lower_mark_eV": -7.7, "upper_mark_eV": -4.8}, "S 3p": {"electrons_per_atom": 1.2, "centre_eV": -5.61, "lower_mark_eV": -7.0, "upper_mark_eV": -3.7}, "O 2p": {"electrons_per_atom": 5.0, "centre_eV": -2.65, "lower_mark_eV": -6.6, "upper_mark_eV": -0.2}}, "shares_within_0.3_eV_of_the_valence_band_top_percent": {"O 2p": 98, "N 2p": 1, "the rest": 1}, "shares_within_0.3_eV_of_the_conduction_band_bottom_percent": {"H 1s": 32, "O 2p": 2, "the rest": 66}, "shares_of_the_highest_filled_state_percent": {"O 2p": 97, "N 2p": 2, "the rest": 1}, "shares_of_the_lowest_empty_state_percent": {"H 1s": 31, "O 2p": 1, "the rest": 68}}, "structure": {"cell": {"a": 6.193, "b": 8.011, "c": 12.637}, "sites": [["Na", "4a", 0.0813, 0.2315, 0.4873], ["N", "4a", 0.1362, 0.1451, 0.1568], ["H", "4a", -0.0011, 0.7203, 0.3418], ["H", "4a", 0.1267, 0.6001, 0.824], ["H", "4a", 0.1385, 0.077, 0.0876], ["H", "4a", 0.1407, 0.0665, 0.2215], ["H", "4a", 0.1601, 0.4724, 0.9133], ["H", "4a", 0.2066, 0.7675, 0.1981], ["H", "4a", 0.2324, 0.4066, 0.6527], ["H", "4a", 0.2339, 0.7746, 0.6578], ["S", "4a", 0.1235, 0.1071, 0.884], ["O", "4a", 0.0731, 0.5828, 0.6828], ["O", "4a", 0.1088, 0.2668, 0.9403], ["O", "4a", 0.1406, 0.9677, 0.9607], ["O", "4a", 0.1718, 0.592, 0.8977], ["O", "4a", 0.1833, 0.8939, 0.3133], ["O", "4a", 0.1955, 0.6985, 0.1347]], "relaxed_in": "r²SCAN+rVV10", "starting_structure": "a calculated one from the Materials Project"}, "ground_state": {"method": "r²SCAN+rVV10", "program": "our DFT code", "energy_above_hull_meV_per_atom": 1, "magnetic_order": "none"}, "notes_on_the_results": {"notes": ["The rest of the states lies in shells that aren't named, such as most elements' outer s, or in no orbital, as between the atoms. At the conduction-band bottom it is so large that the named shells are a poor description. Most metals' empty p shells aren't projected on, so their neighbours' counts and shares take in part of that weight."]}, "run_times": {"this_property": ["Our DFT code, r²SCAN+rVV10 single point with density of states (68 atoms, 36 k-points, 315-point k-mesh for the density of states): 2.6 min on 16 vCPUs (AMD EPYC)."]}}